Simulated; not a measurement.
{"series": "Crystals of M2(OtBu)2(C5H5)4 (OtBu is CC(C)(C)[O-]; C5H5 is c1cc[cH-]c1)", "what_changes": "the metal M, or the crystal's form", "about": "These values are gathered from the members' own records, and the series may have further members that aren't given here. A pair of members is compared in the methods that have both. The methods disagree on it if two put it in opposite orders, each by more than any stated margin, and it's otherwise too close to tell if one is within that margin. Signs are counted likewise. A percentage is null where the mean size is within the margin. Agreement between methods doesn't show that they're right.", "quantities": [{"quantity": "the static energy of sublimation, in kJ/mol", "methods_and_checks": ["Plane-wave PAW DFT in VASP 6.6.1, at 520 eV, without spin–orbit coupling. rev-vdW-DF2 relaxed the crystal, with its cell and in its starting symmetry unless a mode at Γ proved clearly unstable, and the free molecule. r²SCAN-D4, r²SCAN+rVV10 and, in all but the dearest crystals, PBE0-D4 are single points on those structures. The compound is taken to stay this crystal and to evaporate whole: melting, other crystal forms, the loss of a ligand and decomposition weren't calculated, so a value doesn't show that it can be sublimed. In a check against measurements, rev-vdW-DF2 met our marks for enthalpies and temperatures, but missed our mark for changes between like compounds. They're mostly halides, carbonyls, cyclopentadienyls and β-diketonates, with no amide or alkoxide. Some vibrations, single points and gases' shapes were redone after its first scores. On 69 measured crystals the enthalpy's mean error was 13% in rev-vdW-DF2, 13% in r²SCAN-D4, 19% in r²SCAN+rVV10 and 11% in PBE0-D4, with biases of +8%, +3%, +17% and +3%. Part of that is the measurements', as two of one compound differ by 13% on average, in the 39 that have several. In rev-vdW-DF2 the change between 92 like pairs was off by 14 kJ/mol (81% of its mean size), with the right sign in 40 of the 53 changes of 10 kJ/mol or more. On 29, the kelvins at which a measured pressure is reached were off by 8%, 12%, 8% and 12%, in that order of methods, and the pressures by a mean 1.0, 1.6, 1.0 and 1.7 powers of ten. For the 16 metal-organics, hypothetical packings included, log10 of the calculated pressure over the measured one averaged +1.2, +1.9, +0.1 and +2.4, and 9 M(acac)3's entropies of sublimation were 12 to 20% too high, which r²SCAN+rVV10's high enthalpies offset. Hypothetical packings were off by 24% in 25 enthalpies and 15% in 6 temperatures, in rev-vdW-DF2. The worst temperature, ZrBr4's, was off by -44%."], "members": [{"member": "Y2(OtBu)2(C5H5)4 in P2_1/c, hypothetical, packed as its analogue in COD 2217836", "note": "Free YC14H19O (the monomer) has 2 modes under 15 cm⁻¹ in size. Unless it's only a group's turning, such a mode swings too far in the harmonic model, and each may overstate the pressure two to four times.", "rev-vdW-DF2": 172.3, "r²SCAN-D4": 148.6, "r²SCAN+rVV10": 177.4, "PBE0-D4": 141.6}, {"member": "La2(OtBu)2(C5H5)4 in P2_1/c, hypothetical, packed as its analogue in COD 2217836", "note": "Free La2(OtBu)2(C5H5)4 has 1 mode under 15 cm⁻¹ in size. Unless it's only a group's turning, such a mode swings too far in the harmonic model, and each may overstate the pressure two to four times.", "rev-vdW-DF2": 172.0, "r²SCAN-D4": 151.6, "r²SCAN+rVV10": 177.7, "PBE0-D4": 148.1}, {"member": "Er2(OtBu)2(C5H5)4 in P2_1/c, COD 2217836", "note": "Free ErC14H19O (the monomer) has 2 modes under 15 cm⁻¹ in size. Unless it's only a group's turning, such a mode swings too far in the harmonic model, and each may overstate the pressure two to four times.", "rev-vdW-DF2": 173.9, "r²SCAN-D4": 149.6, "r²SCAN+rVV10": 179.9, "PBE0-D4": 142.0}], "agreement": {"margin": 2.0, "all methods": {"on_each_member's_sign": {"agree": 3, "disagree": 0}, "on_each_pair's_order": {"agree": 0, "disagree": 1, "too_close_to_tell": 2}}, "r²SCAN-D4 against rev-vdW-DF2": {"on_each_member's_sign": {"agree": 3, "disagree": 0}, "on_each_pair's_order": {"agree": 0, "disagree": 0, "too_close_to_tell": 3}, "mean_difference": -22.8, "mean_absolute_difference_as_percent_of_the_mean_size": 13.2, "mean_absolute_difference_in_changes_between_members_as_percent_of_their_mean_size": null}, "r²SCAN+rVV10 against rev-vdW-DF2": {"on_each_member's_sign": {"agree": 3, "disagree": 0}, "on_each_pair's_order": {"agree": 0, "disagree": 0, "too_close_to_tell": 3}, "mean_difference": 5.6, "mean_absolute_difference_as_percent_of_the_mean_size": 3.2, "mean_absolute_difference_in_changes_between_members_as_percent_of_their_mean_size": null}, "PBE0-D4 against rev-vdW-DF2": {"on_each_member's_sign": {"agree": 3, "disagree": 0}, "on_each_pair's_order": {"agree": 0, "disagree": 0, "too_close_to_tell": 3}, "mean_difference": -28.8, "mean_absolute_difference_as_percent_of_the_mean_size": 16.7, "mean_absolute_difference_in_changes_between_members_as_percent_of_their_mean_size": null}}}, {"quantity": "the temperature at which the crystal's vapour pressure is 133 Pa, in K", "methods_and_checks": ["Plane-wave PAW DFT in VASP 6.6.1, at 520 eV, without spin–orbit coupling. rev-vdW-DF2 relaxed the crystal, with its cell and in its starting symmetry unless a mode at Γ proved clearly unstable, and the free molecule. r²SCAN-D4, r²SCAN+rVV10 and, in all but the dearest crystals, PBE0-D4 are single points on those structures. The compound is taken to stay this crystal and to evaporate whole: melting, other crystal forms, the loss of a ligand and decomposition weren't calculated, so a value doesn't show that it can be sublimed. Every method shares rev-vdW-DF2's harmonic vibrations. The crystal has no thermal expansion or disorder, which overstates the entropy of sublimation and the pressure. The gas is ideal, with one conformer and any mirror image. Above its melting point the real pressure is the liquid's, which is lower. In a check against measurements, rev-vdW-DF2 met our marks for enthalpies and temperatures, but missed our mark for changes between like compounds. They're mostly halides, carbonyls, cyclopentadienyls and β-diketonates, with no amide or alkoxide. Some vibrations, single points and gases' shapes were redone after its first scores. On 69 measured crystals the enthalpy's mean error was 13% in rev-vdW-DF2, 13% in r²SCAN-D4, 19% in r²SCAN+rVV10 and 11% in PBE0-D4, with biases of +8%, +3%, +17% and +3%. Part of that is the measurements', as two of one compound differ by 13% on average, in the 39 that have several. In rev-vdW-DF2 the change between 92 like pairs was off by 14 kJ/mol (81% of its mean size), with the right sign in 40 of the 53 changes of 10 kJ/mol or more. On 29, the kelvins at which a measured pressure is reached were off by 8%, 12%, 8% and 12%, in that order of methods, and the pressures by a mean 1.0, 1.6, 1.0 and 1.7 powers of ten. For the 16 metal-organics, hypothetical packings included, log10 of the calculated pressure over the measured one averaged +1.2, +1.9, +0.1 and +2.4, and 9 M(acac)3's entropies of sublimation were 12 to 20% too high, which r²SCAN+rVV10's high enthalpies offset. Hypothetical packings were off by 24% in 25 enthalpies and 15% in 6 temperatures, in rev-vdW-DF2. The worst temperature, ZrBr4's, was off by -44%."], "members": [{"member": "Y2(OtBu)2(C5H5)4 in P2_1/c, hypothetical, packed as its analogue in COD 2217836", "note": "Free YC14H19O (the monomer) has 2 modes under 15 cm⁻¹ in size. Unless it's only a group's turning, such a mode swings too far in the harmonic model, and each may overstate the pressure two to four times.", "rev-vdW-DF2": 532.0, "r²SCAN-D4": 495.0, "r²SCAN+rVV10": 564.0, "PBE0-D4": 476.0}, {"member": "La2(OtBu)2(C5H5)4 in P2_1/c, hypothetical, packed as its analogue in COD 2217836", "note": "Free La2(OtBu)2(C5H5)4 has 1 mode under 15 cm⁻¹ in size. Unless it's only a group's turning, such a mode swings too far in the harmonic model, and each may overstate the pressure two to four times.", "rev-vdW-DF2": 536.0, "r²SCAN-D4": 474.0, "r²SCAN+rVV10": 557.0, "PBE0-D4": 463.0}, {"member": "Er2(OtBu)2(C5H5)4 in P2_1/c, COD 2217836", "note": "Free ErC14H19O (the monomer) has 2 modes under 15 cm⁻¹ in size. Unless it's only a group's turning, such a mode swings too far in the harmonic model, and each may overstate the pressure two to four times.", "rev-vdW-DF2": 545.0, "r²SCAN-D4": 499.0, "r²SCAN+rVV10": 572.0, "PBE0-D4": 478.0}], "agreement": {"margin": 5.0, "all methods": {"on_each_member's_sign": {"agree": 3, "disagree": 0}, "on_each_pair's_order": {"agree": 1, "disagree": 0, "too_close_to_tell": 2}}, "r²SCAN-D4 against rev-vdW-DF2": {"on_each_member's_sign": {"agree": 3, "disagree": 0}, "on_each_pair's_order": {"agree": 1, "disagree": 0, "too_close_to_tell": 2}, "mean_difference": -48.3, "mean_absolute_difference_as_percent_of_the_mean_size": 9.0, "mean_absolute_difference_in_changes_between_members_as_percent_of_their_mean_size": 192.3}, "r²SCAN+rVV10 against rev-vdW-DF2": {"on_each_member's_sign": {"agree": 3, "disagree": 0}, "on_each_pair's_order": {"agree": 2, "disagree": 0, "too_close_to_tell": 1}, "mean_difference": 26.7, "mean_absolute_difference_as_percent_of_the_mean_size": 5.0, "mean_absolute_difference_in_changes_between_members_as_percent_of_their_mean_size": 84.6}, "PBE0-D4 against rev-vdW-DF2": {"on_each_member's_sign": {"agree": 3, "disagree": 0}, "on_each_pair's_order": {"agree": 1, "disagree": 0, "too_close_to_tell": 2}, "mean_difference": -65.3, "mean_absolute_difference_as_percent_of_the_mean_size": 12.2, "mean_absolute_difference_in_changes_between_members_as_percent_of_their_mean_size": 130.8}}}]}